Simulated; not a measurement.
{"formula": "V2RhPd", "space_group": "P4/mmm", "property": "plasma frequency and Fermi velocity", "method": {"name": "r²SCAN", "program": "The DFT code and BoltzTraP2 26.3.1", "known_error": "In our tests on 28 metals, its plasma frequencies missed the measured ones by 13% in the median and were mostly too high, most of all in the magnets Fe and FeSn, at 1.7 and 2.6 times the measured."}, "notes": ["BoltzTraP2 interpolated the bands from 175 irreducible k-points. The sums over the Fermi surface are at 300 K, without spin–orbit coupling. The plasma frequency is Drude's, unscreened. All electrons are taken to have one mean free path λ, which isn't calculated. Correlations that make electrons heavier are left out.", "These are the figures of the magnetic order that is given, and can change much with that order.", "The remaining notes are on the crystal's structure and ground state.", "r²SCAN can give a metal moments that are too large, or that the real one lacks, and can choose the wrong order."], "values": {"plasma_frequency_eV": 4.62, "rms_fermi_velocity_1e5_m_per_s": 4.25, "resistivity_times_mean_free_path_1e-16_ohm_m2": 10.9, "lowest_plasma_frequency_eV": 4.49, "highest_plasma_frequency_eV": 4.68, "resistivity_times_mean_free_path_along_best_axis_1e-16_ohm_m2": 10.5, "resistivity_times_mean_free_path_along_worst_axis_1e-16_ohm_m2": 11.8}, "structure": {"cell": {"a": 2.714, "c": 7.518}, "sites": [["V", "2g", 0, 0, 0.2403], ["Rh", "1c", 0.5, 0.5, 0], ["Pd", "1d", 0.5, 0.5, 0.5]], "relaxed_in": "r²SCAN", "starting_structure": "a calculated one from the Alexandria database"}, "ground_state": {"method": "r²SCAN", "program": "dft", "energy_above_hull_meV_per_atom": 52, "magnetic_order": "antiferromagnetic"}, "notes_on_the_results": {"notes": ["The plasma frequency is 4.68 eV in the ab plane and 4.49 along c, with a root mean square of 4.62. On their own k-mesh, these sums have 0.63 states per eV and atom at the Fermi level.", "The resistivity times λ is 10.5 × 10⁻¹⁶ Ω m² in the ab plane and 11.8 along c, with a harmonic mean of 10.9."]}, "run_times": {"this_property": ["r²SCAN single point with band energies, 3 runs (8 atoms, 1,944 k-points, spin-polarised): from 22 s (bands at 75 k-points) to 32 s (bands at 320 k-points) on 16 vCPUs (AMD EPYC), summing to 82 s.", "BoltzTraP2, band interpolation and Boltzmann transport, 2 runs (8 atoms, 22 bands): 6 s (75 irreducible k-points) and 8 s (175 irreducible k-points) on 4 vCPUs (Intel Xeon).", "Together these used 23 vCPU-minutes."]}}